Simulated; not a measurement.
{"formula": "Ca3Cu2Zn2P4", "space_group": "P-3m1", "property": "infrared spectrum", "method": {"name": "r²SCAN, from the harmonic vibrations at Γ and the Born charges", "program": "dft", "known_error": "In our tests of r²SCAN on 200 measured infrared and Raman lines of 41 crystals, half of the frequencies were within 1.6% and nine in ten within 7%, soft ones worst, but no intensity was compared with a measurement."}, "notes": ["By symmetry, the optical modes are 5A1g + 5Eg, seen in Raman spectra alone; and 5A2u + 5Eu, seen in infrared spectra alone.", "The lines are at their harmonic, transverse frequencies. Stability away from Γ wasn't calculated. Only some are described one by one, mostly the strongest. Intensities are areas, averaged over directions and for a mole of the formula as it's written. A relative one has the largest as 100, and is null where symmetry forbids the line. Brackets give the direction of the field that is absorbed. Only the main shares of the kinetic energy are given. A line with no motion named may still stretch bonds."], "caution": "Some of these results are doubtful; see the notes after them.", "values": {"infrared_active_lines": 10, "strongest_line_cm-1": null}, "structure": {"cell": {"a": 4.014, "c": 14.676}, "sites": [["Ca", "1a", 0, 0, 0], ["Ca", "2c", 0, 0, 0.268], ["Cu", "2d", "1/3", "2/3", 0.1352], ["Zn", "2d", "1/3", "2/3", 0.5621], ["P", "2d", "1/3", "2/3", 0.3904], ["P", "2d", "1/3", "2/3", 0.8658]], "relaxed_in": "r²SCAN", "starting_structure": "a measured one from the Crystallography Open Database"}, "ground_state": {"method": "r²SCAN", "program": "dft", "energy_above_hull_meV_per_atom": 0, "magnetic_order": "none"}, "notes_on_the_results": {"notes": ["In r²SCAN the gap is only 0.18 eV, under the 0.3 eV that we ask of an infrared spectrum. So the spectrum's numbers are only as calculated, and none but the number of lines counts as a value.", "The second strongest line, at 273 cm⁻¹, is 89% as strong as the strongest, so a small error could make them change places.", "The Born charges, as means over directions and each element's atoms, are 2.56 for Ca, 0.18 for Cu, 1.73 for Zn and −2.87 for P.", "The remaining notes are on the crystal's structure and ground state.", "In r²SCAN, a gap as narrow as this crystal's is often half the real one, or less."]}, "run_times": {"this_property": ["r²SCAN DFPT Γ-point phonons, permittivity and Born charges with their ground state (11 atoms, 225 k-points, 1,800-point k-mesh for the field's response in a reduced basis): 27 min on 16 vCPUs (Intel Xeon)."]}}